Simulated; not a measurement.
{"property": "adsorption energy", "adsorbate": "H2O", "adsorbate_name": "water", "adsorbate_formula": "H2O", "surface": "Pt(111), with a quarter layer of O in fcc hollows (2×2)", "series": ["Adsorption of the hydrides of C, N, O and F on Pt(111), with a quarter layer of O in fcc hollows (2×2), changing the element", "Adsorption of water and the alcohols, ROH, on Pt(111), with a quarter layer of O in fcc hollows (2×2), changing the group R", "Adsorption of OHx on Pt(111), with a quarter layer of O in fcc hollows (2×2), changing the number of H", "Adsorption of oxidants on Pt(111), with a quarter layer of O in fcc hollows (2×2), changing the oxidant", "Adsorption of H2O on metals with adsorbed O, changing the metal, with its usual cover of O"], "definition": "The energy of the slab with one adsorbate, less those of the relaxed clean slab and the free adsorbate, so that a negative one means binding. It has no zero-point, thermal or spin–orbit term.", "method": "Plane-wave PAW DFT, with a dipole correction and Gaussian smearing of 0.2 eV, extrapolated to none. r²SCAN+rVV10 relaxed the slabs at a cutoff of 570 eV with a shifted 2×2 mesh, and their energies are single points with a Γ-centred 3×3 mesh. rev-vdW-DF2, vdW-DF2 and RPBE each relaxed the lowest structure and its references again, with no search of its own (so a looser form may be lower in it) and with the slab scaled to its own lattice, at 510 eV (570 for vdW-DF2). The free adsorbate is in a box, at Γ with 0.01 eV of smearing. The DFT code's cutoffs are the middle of a smooth edge, and its single points have its search for lower electronic states. The slab's runs have no spin.", "slab": "The slab was cut from the bulk crystal, with 4 atomic layers. The lowest 2 are held at the bulk's places. Its cell has 64 Pt and 4 O, and one adsorbate on one side, which is 0.94 per nm².", "search": "The learned potential PET-MAD with D3 and another learned potential proposed poses from 208 starts and 24 further moves. DFT took a few steps in 10 trials, and went on to relax 4. The search was for the whole molecule, and didn't look for its reactions, whose products may lie much lower. Starts were put in contact, so a barrier may lie between the gas and a structure here.", "known_errors": "This sort of face wasn't checked against measurements. On others r²SCAN+rVV10 mostly bound small adsorbates too strongly, with mean errors of 23% for atoms, radicals and CO on bare metals, 31% for other molecules there and 41% on bare conducting compounds. Against the RPA on its own structures, on Cu, Ru, Mo and TiN, r²SCAN+rVV10 bound molecules more strongly by 0.42 eV on average (44%, in 38 cases), and atoms and radicals by 0.45 eV (12%, in 17). rev-vdW-DF2 did so by 21% and 13%. In 70 random cases, two searches that were at least as thorough as this one differed by over 0.05 eV in five (by up to 1.2 eV, or about 50%), and in a sixth only one of them found a minimum with the molecule whole. So a lower structure is missed in a few per cent or more. In 25 cases, 1.3 to 2 times the area moved the energy by 0.02 eV on average (1%), and 0.19 at most. On ten metallic faces two more held layers moved CO's and O's energies by 0.06 eV on average (2%), and by 0.13 at most.", "adsorption_energy_eV": {"r²SCAN+rVV10": -0.62, "rev-vdW-DF2": -0.48, "vdW-DF2": -0.36, "RPBE": -0.09}, "agreement": "The 4 functionals agree on the sign. They span 0.53 eV, or 85% of r²SCAN+rVV10's value.", "in_r²SCAN+rVV10": {"geometry": {"about": "A bond here is a distance within 0.4 Å of the sum of two covalent radii, or 0.3 Å with H.", "binding": "Its O is bonded to 1 Pt of the surface.", "bonds_to_the_surface": {"adsorbate O (which had bonds to 2 H) to surface Pt": {"ang": [2.32], "bond_index_ICOBI": [0.16]}}, "height_of_its_lowest_O_over_the_outermost_O_ang": 1.09, "its_most_changed_bonds_free_and_adsorbed_ang": {"O–H": [[0.96, 0.969], [0.96, 0.968]]}, "angles_free_and_adsorbed_deg": {"at its bonded O": [[104.4], [105.7]]}, "largest_move_in_the_slab_but_for_H_ang": {"Pt": 0.05}, "shortest_distance_to_its_periodic_images_ang": 9.56}, "parts_of_the_energy_eV": {"straining_the_slab": 0.04, "straining_the_adsorbate": 0.01, "joining_the_two_in_those_shapes": -0.67}, "rVV10's_term_within_the_whole_eV": -0.17, "bader_charges_e": {"net_on_the_adsorbate's_atoms": 0.11, "at_its_closest_bonds_before_and_after": {"adsorbate O (which had bonds to 2 H)": [-1.14, -1.11], "surface Pt": [-0.06, 0.08]}}, "dipole_of_the_free_adsorbate_debye": 1.84, "work_function_clean_and_covered_eV": [5.89, 5.35], "d_band_centre_of_the_clean_site_from_the_fermi_level_eV": {"Pt": -2.42}, "vibrations": {"about": "Harmonic and unscaled. The slab is fixed. Modes against the surface are rough, and those under 100 cm⁻¹ aren't listed.", "free_per_cm": [3914, 3808, 1639], "adsorbed_per_cm": [3778, 3680, 1606, 611, 566, 214, 166, 104], "change_of_zero_point_energy_on_adsorption_eV": 0.09}, "other_relaxed_structures": [{"binding": "No atom of it is within bonding distance of the surface. It donates 1 hydrogen bond.", "energy_from_the_same_zero_eV": -0.28}], "structure": {"about": "In Å, from the slab's nearest atom, with z along the outward normal.", "cell_ang": [[11.102, 0.0, 0.0], [-5.551, 9.615, 0.0], [0.0, 0.0, 25.0]], "adsorbate": ["O -0.01 0.15 2.32", "H 0.76 0.70 2.52", "H -0.79 0.70 2.51"], "nearest_atoms_of_the_slab": ["Pt 0.00 0.00 0.00", "O -2.76 1.60 1.23", "O 2.75 1.60 1.23", "Pt -1.35 2.46 0.06", "Pt 1.34 2.46 0.04", "Pt -2.79 -0.05 0.07", "Pt 2.78 -0.05 0.07", "O 0.00 -3.20 1.22", "Pt 1.44 -2.38 0.09", "Pt -1.45 -2.38 0.07"]}}, "as_the_other_functionals_relaxed_it": {"rev-vdW-DF2": {"lattice_longer_by_percent": 0.7, "bond_from_its_O_to_Pt_ang": 2.37}, "vdW-DF2": {"lattice_longer_by_percent": 4.9, "binding": "Its O is near enough to the surface's Pt for a long or partial bond.", "distance_from_its_O_to_Pt_ang": 2.59}, "RPBE": {"lattice_longer_by_percent": 1.7, "binding": "Its O is near enough to the surface's Pt for a long or partial bond.", "distance_from_its_O_to_Pt_ang": 2.64}}, "orbital_levels_from_the_vacuum_eV": {"about": "An empty level within 1.2 eV of the vacuum is left out.", "r²SCAN+rVV10": {"free_adsorbate": {"highest_filled": -7.59}}}, "runs_below": "They are those on the slab with its adsorbate, and any that ran out of memory. The references' had like inputs, and are left out with their warnings. The first steps were stopped after six on purpose, which the DFT code can call a failure.", "run_times": ["relaxations with a learned potential, and not DFT (71 atoms): 16 s on one shared H100.", "search for poses with the learned potential PET-MAD-S 1.6.0 and D3 (71 atoms): 650 s on 16 vCPUs (AMD EPYC).", "r²SCAN+rVV10 first steps from several poses in the DFT code, 3 runs (71 atoms): 604 to 1,214 s each on 8 vCPUs (AMD EPYC).", "r²SCAN+rVV10 relaxation, 3 runs (71 atoms): 112 to 258 s each on 8 vCPUs (AMD EPYC).", "r²SCAN+rVV10 forces at displaced structures, for vibrations, in the DFT code (71 atoms): 1,941 s on 8 vCPUs (Intel Xeon).", "r²SCAN+rVV10 single point, 2 runs (71 atoms): 493 to 1,088 s each on 8 vCPUs (AMD EPYC).", "rev-vdW-DF2 relaxation (71 atoms): 176 s on 8 vCPUs (AMD EPYC).", "rev-vdW-DF2 single point (71 atoms): 129 s on 8 vCPUs (AMD EPYC).", "vdW-DF2 relaxation (71 atoms): 797 s on 8 vCPUs (AMD EPYC).", "vdW-DF2 single point (71 atoms): 167 s on 8 vCPUs (AMD EPYC).", "RPBE relaxation (71 atoms): 197 s on 8 vCPUs (AMD EPYC).", "RPBE single point (71 atoms): 148 s on 8 vCPUs (AMD EPYC)."]}